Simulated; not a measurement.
{"formula": "BaSc2As2O", "space_group": "P4/mmm", "property": "electric field gradients and quadrupole couplings", "method": {"name": "r²SCAN", "program": "dft", "known_error": "In our tests on 74 crystals, 83 quadrupole couplings of various elements lay typically 10% from the measured ones, and within 25% four times in five, though small ones can be far off."}, "notes": ["The gradients are for atoms at rest. Vzz is the tensor's principal value of largest size. A coupling is the size of eQVzz/h, for the isotope's tabulated quadrupole moment Q (Stone, IAEA, INDC(NDS)-0833, 2021)."], "caution": "Some of these results are doubtful; see the notes after them.", "values": {"sites": {"Ba": {"Vzz_1e21_V_per_m2": 0.59, "asymmetry": 0.0, "isotope": "137Ba", "quadrupole_coupling_size_MHz": 3.38, "highest_NQR_line_MHz": 1.69}, "Sc": {"Vzz_1e21_V_per_m2": -4.02, "asymmetry": 0.75, "isotope": "45Sc", "quadrupole_coupling_size_MHz": 21.4, "highest_NQR_line_MHz": 4.31}, "As": {"Vzz_1e21_V_per_m2": 2.37, "asymmetry": 0.0, "Vzz_axis": "along c", "isotope": "75As", "quadrupole_coupling_size_MHz": 17.8, "highest_NQR_line_MHz": 8.9}, "O": {"Vzz_1e21_V_per_m2": -0.66, "asymmetry": 0.0, "isotope": "17O", "quadrupole_coupling_size_MHz": 0.406, "highest_NQR_line_MHz": 0.122}}}, "structure": {"cell": {"a": 4.264, "c": 7.277}, "sites": [["Ba", "1a", 0, 0, 0], ["Sc", "2e", 0, 0.5, 0.5], ["As", "2h", 0.5, 0.5, 0.2495], ["O", "1b", 0, 0, 0.5]], "relaxed_in": "r²SCAN", "starting_structure": "a calculated one, made by putting other elements into a structure from the Materials Project or the Crystallography Open Database and relaxing it with the learned potential PET-OMat"}, "ground_state": {"method": "r²SCAN", "program": "dft", "energy_above_hull_meV_per_atom": 38, "magnetic_order": "none"}, "notes_on_the_results": {"notes": ["By Löwdin's projections, As's p orbital along the axis of Vzz holds 1.31 electrons, and the two across it 1.39 each on average. These counts move charge from anions to cations, so they compare only between sites with like neighbours, and to about 0.03 electron. In our tests an imbalance of under 0.2 electron followed the gradient poorly.", "At Ba, Sc and O, a coarser mesh of k-points may change the gradient by up to a quarter, or by 0.04 × 10²¹ V/m² where it is small."]}, "run_times": {"this_property": ["r²SCAN single point with electric field gradients (6 atoms, 3,072 k-points): 14 s on 16 vCPUs (AMD EPYC).", "r²SCAN single point with electric field gradients (6 atoms, 1,440 k-points): 22 s on 4 vCPUs (AMD EPYC).", "r²SCAN single point (6 atoms, 640 k-points): 16 s on 4 vCPUs (AMD EPYC).", "Together these used 6.3 vCPU-minutes."]}}